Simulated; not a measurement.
{"material": "amorphous Ta₆₂Ba₁₅Zr₁₃Ge₁₀ oxide", "family": "optical oxide films and glasses", "design": {"base": "Ta", "second": "Ba", "second_percent": 15, "third": "Ge", "third_percent": 10, "fourth": "Zr", "fourth_percent": 13}, "nominal_atomic_percent": {"Ba": 4.75, "Ge": 3.16, "O": 68.35, "Ta": 19.62, "Zr": 4.11}, "method": "One cell of this glass, which learned potentials quenched from the melt and DFT then relaxed. One cell's values scatter about the glass's. Springs kept the hot anions from pairing. So fast a quench leaves more disorder than a real glass has, and the composition may really crystallise or unmix. VASP then calculated the cells in r²SCAN+rVV10 at one k-point, without spin. A cell counts as relaxed if no force is over 0.15 eV/Å. A learned potential proposes how the ions follow a strain or a field, and directions in which it slides are pinned. That can leave one cell's modulus a fifth too high. The moduli are Voigt's averages, an upper bound. Neighbours are counted within 1.32 times the cation's usual distance to its three nearest anions, and their means are over the cations. The mean bond length averages each kind of bond's median. The formation energy is from the elements' crystals and molecules, whose runs had their own cutoff and k-meshes, with no correction. The electrons' responses are plain r²SCAN's. The spectrum is of independent electrons on a finer mesh, with the empty bands raised by HSE06's shift. Tauc's line is fitted where α is 30,000 to 200,000 per cm, and no gap is given where it ends well below the cells' lowest transitions. The index is at 633 nm, from ε∞ in a finite field, with that spectrum's dispersion.", "check_against_measurements": {"summary": "Against measurements on dense films and bulk glasses of oxides and oxynitrides, this method's mean error, and its root-mean-square error in a change, were: density 1% low and 5% (45 cases); Young's modulus 18% low and 21% (29 cases); index 1% high and 3% (34 cases); dielectric constant κ 3% low and 37% (76 cases); Tauc gap 13% low and 23% (31 cases, and 1 with no value). Over amorphous materials of all sorts, they were 1% high and 2% for 50 bond lengths, and 1% high and 13% for 53 coordination numbers. No formation energy or thermal conductivity was compared.", "properties": {"density": {"bar": "met", "least_change_taken_as_resolved": "12%"}, "Young's modulus": {"bar": "missed, with an error in a change of 21% (23% among films), against a bar of 11% and 64% for predicting no change", "least_change_taken_as_resolved": "26%"}, "refractive index": {"bar": "missed, with an error in a change of 4.1% among films, against a bar of 3.5% and 19% for predicting no change", "least_change_taken_as_resolved": "7%"}, "dielectric constant κ": {"bar": "missed, with an error in a change of 37% (45% among films), against a bar of 15% and 90% for predicting no change", "least_change_taken_as_resolved": "57%"}, "Tauc gap": {"bar": "missed, with an error in a change of 23%, against a bar of 9% and 39% for predicting no change", "least_change_taken_as_resolved": "26%"}, "mean bond length": {"bar": "missed, with an error in a change of 2.7% among films, against a bar of 2% and 22% for predicting no change", "least_change_taken_as_resolved": "4%"}, "mean coordination number": {"bar": "missed, with an error in a change of 13% (15% among films), against a bar of 10% and 69% for predicting no change", "least_change_taken_as_resolved": "17%"}}}, "atoms_in_the_cell": {"Ba": 4, "Ge": 4, "O": 70, "Ta": 20, "Zr": 4}, "density_g_per_cm3": 7.043, "youngs_modulus_gpa": 111.996, "mean_coordination": 6.219, "mean_bond_length_angstrom": 2.15, "formation_energy_ev_per_atom": -3.02, "static_dielectric_constant": 19.36, "refractive_index": 2.068, "tauc_gap_ev": 4.762, "bulk_modulus_gpa": 88.799, "shear_modulus_gpa": 43.416, "electronic_dielectric_constant": 4.117, "hse06_gap_between_levels_at_gamma_ev": 4.724, "failures": [], "structure_from_the_learned_potential": {"cubic_cell_side_angstrom": 11.239, "positions_angstrom": {"Ba": [[4.013, 0.577, 1.419], [9.188, 5.269, 10.737], [3.051, 7.986, 8.126], [7.573, 2.553, 6.556]], "Ge": [[3.978, 8.195, 0.963], [0.485, 2.169, 0.77], [6.616, 8.273, 7.578], [2.499, 0.319, 4.667]], "O": [[1.043, 6.234, 0.969], [10.022, 5.96, 2.671], [4.32, 9.137, 2.404], [9.765, 1.009, 5.615], [6.848, 11.036, 5.851], [4.614, 8.038, 5.121], [6.188, 1.963, 0.656], [10.003, 2.857, 7.592], [0.45, 8.194, 7.871], [1.628, 6.638, 9.948], [7.674, 8.568, 6.263], [4.069, 5.691, 10.001], [9.21, 10.366, 4.062], [5.274, 1.498, 5.534], [1.448, 1.808, 8.387], [5.434, 6.159, 3.237], [7.662, 1.868, 3.591], [11.054, 8.11, 3.976], [6.63, 3.687, 9.551], [3.711, 1.033, 7.477], [3.756, 10.532, 5.451], [5.239, 3.048, 2.86], [5.743, 6.716, 7.667], [2.826, 10.65, 9.314], [2.364, 7.438, 3.154], [5.309, 9.462, 7.651], [3.831, 6.457, 1.094], [6.823, 10.961, 10.992], [5.709, 4.057, 5.429], [0.598, 3.808, 0.213], [0.469, 9.777, 10.15], [8.201, 1.704, 9.86], [9.498, 5.34, 8.196], [8.289, 7.67, 3.592], [0.997, 5.329, 4.039], [7.639, 8.545, 8.999], [11.198, 1.796, 2.4], [5.324, 8.614, 11.087], [10.195, 9.214, 6.35], [8.068, 8.503, 0.994], [9.925, 6.481, 5.638], [11.161, 11.225, 8.167], [6.883, 6.329, 10.186], [2.271, 3.984, 9.357], [8.739, 10.707, 7.758], [7.882, 4.53, 2.989], [8.732, 2.308, 1.268], [3.095, 3.16, 6.13], [1.918, 8.379, 5.598], [9.151, 10.996, 1.741], [0.808, 5.882, 6.643], [9.186, 4.197, 5.315], [6.144, 0.9, 8.284], [3.343, 5.883, 6.306], [1.853, 1.184, 0.137], [3.494, 4.615, 4.011], [2.508, 8.756, 0.222], [1.2, 0.803, 5.663], [0.65, 3.44, 6.194], [3.216, 4.042, 1.007], [10.69, 1.191, 10.87], [3.171, 1.622, 3.73], [11.08, 8.344, 1.491], [7.17, 6.108, 5.392], [9.117, 10.152, 10.362], [4.72, 3.991, 7.972], [2.132, 10.333, 3.488], [10.302, 7.688, 10.101], [6.163, 4.553, 1.086], [4.307, 2.082, 9.834]], "Ta": [[7.165, 3.034, 2.112], [11.209, 1.564, 6.919], [2.079, 4.752, 5.531], [0.677, 7.981, 11.012], [3.222, 8.769, 4.102], [0.17, 7.782, 6.015], [5.678, 5.396, 9.202], [4.46, 2.903, 4.676], [8.909, 0.569, 11.185], [6.264, 1.883, 9.98], [1.334, 0.263, 9.662], [2.253, 5.03, 10.913], [4.647, 4.945, 2.061], [8.561, 10.279, 5.978], [7.133, 9.108, 10.792], [5.141, 0.009, 6.839], [8.586, 5.88, 4.235], [10.345, 4.725, 6.733], [3.372, 2.765, 8.299], [0.503, 6.678, 2.793]], "Zr": [[9.402, 8.907, 2.602], [9.481, 1.075, 3.309], [10.153, 9.378, 8.64], [5.176, 6.07, 5.222]]}}, "structure_relaxed_by_dft": {"cubic_cell_side_angstrom": 11.19, "positions_angstrom": {"Ba": [[4.134, 0.657, 1.135], [9.02, 5.364, 10.917], [3.066, 8.126, 8.21], [7.472, 2.596, 6.199]], "Ge": [[4.059, 8.432, 0.837], [0.331, 2.091, 0.714], [6.657, 8.334, 7.482], [2.433, 0.261, 4.559]], "O": [[1.113, 6.181, 0.977], [10.301, 5.601, 2.854], [4.27, 9.319, 2.34], [9.75, 0.955, 5.513], [6.866, 11.081, 5.732], [4.692, 8.01, 5.033], [6.146, 2.211, 0.41], [9.859, 2.74, 7.57], [0.52, 8.203, 7.818], [1.506, 6.495, 9.814], [7.55, 8.539, 6.036], [4.032, 5.727, 9.945], [9.112, 10.288, 3.986], [5.09, 1.527, 5.377], [1.435, 1.751, 8.437], [4.98, 5.782, 3.482], [7.544, 1.771, 3.475], [10.971, 8.116, 3.929], [6.96, 4.14, 9.698], [3.589, 0.809, 7.453], [3.77, 10.463, 5.297], [5.165, 3.134, 2.75], [5.806, 6.739, 7.627], [2.773, 10.586, 9.446], [2.503, 7.366, 3.001], [5.352, 9.508, 7.593], [4.459, 6.769, 1.058], [6.95, 10.737, 0.254], [5.432, 4.061, 5.399], [0.529, 3.743, 0.098], [0.382, 9.665, 10.138], [7.914, 1.622, 9.761], [9.309, 5.235, 8.302], [8.357, 7.42, 3.455], [1.055, 5.991, 4.626], [7.782, 8.502, 8.813], [11.109, 1.859, 2.392], [5.251, 8.98, 10.842], [10.103, 9.036, 6.292], [8.115, 8.239, 0.947], [9.877, 6.39, 5.743], [11.121, 11.12, 8.116], [6.675, 6.803, 10.255], [2.311, 3.943, 9.168], [8.707, 10.675, 7.668], [7.934, 4.402, 2.973], [8.663, 2.204, 1.218], [3.174, 3.137, 6.383], [1.989, 8.307, 5.554], [9.294, 10.886, 1.676], [0.744, 5.802, 7.012], [9.342, 4.071, 5.276], [6.074, 1.182, 8.032], [3.45, 5.823, 6.465], [1.764, 1.165, 0.186], [2.765, 4.199, 4.134], [2.485, 8.591, 0.123], [1.247, 0.823, 5.664], [0.651, 3.384, 6.347], [3.234, 4.252, 0.932], [10.529, 1.135, 10.748], [3.126, 1.513, 3.573], [11.014, 8.169, 1.496], [7.265, 5.848, 5.382], [8.966, 10.05, 10.247], [5.015, 3.692, 8.367], [1.944, 10.157, 3.511], [10.206, 7.579, 10.041], [6.396, 4.704, 1.052], [4.232, 1.853, 9.857]], "Ta": [[7.088, 2.992, 2.028], [11.114, 1.497, 6.889], [2.047, 4.752, 5.831], [0.646, 7.861, 10.937], [3.253, 8.729, 4.047], [0.251, 7.618, 5.988], [5.712, 5.57, 9.255], [4.225, 2.949, 4.495], [8.624, 0.524, 11.12], [6.121, 2.364, 9.628], [1.229, 0.211, 9.696], [2.058, 4.909, 10.757], [4.753, 5.11, 1.802], [8.557, 10.225, 5.894], [7.215, 8.918, 10.71], [5.135, 0.074, 6.678], [8.721, 5.694, 4.21], [10.262, 4.665, 6.884], [3.319, 2.546, 8.258], [0.618, 6.724, 2.854]], "Zr": [[9.369, 8.847, 2.567], [9.425, 1.036, 3.215], [10.068, 9.274, 8.547], [5.297, 6.105, 5.435]]}}, "run_times": ["melt and quench on the learned potential PET-MAD-S 1.6 (with VASP's single points, to correct its pressure), 6 runs (101 to 104 atoms): 5,931 to 10,053 s each on 4 vCPUs (AMD EPYC).", "r²SCAN+rVV10 relaxation in VASP, 6 runs (101 to 104 atoms): 1,567 to 2,569 s each on 16 vCPUs (AMD EPYC, Intel Xeon).", "r²SCAN response to a field in VASP, 4 runs (101 to 102 atoms): 2,487 to 4,375 s each on 16 vCPUs (AMD EPYC).", "r²SCAN response to a field in VASP (again, by damped steps, as the Born charges had missed their sum rule) (101 atoms): 4,901 s on 16 vCPUs (AMD EPYC).", "r²SCAN+rVV10 force constants in VASP, 4 runs (101 to 102 atoms): 955 to 1,382 s each on 16 vCPUs (AMD EPYC, Intel Xeon).", "r²SCAN+rVV10 elastic constants in VASP, 6 runs (101 to 104 atoms): 1,592 to 2,926 s each on 16 vCPUs (AMD EPYC).", "HSE06 levels in VASP, 4 runs (101 to 102 atoms): 338 to 376 s each on 16 vCPUs (AMD EPYC).", "r²SCAN optical spectrum in VASP, 4 runs (101 to 102 atoms): 974 to 1,413 s each on 16 vCPUs (AMD EPYC)."]}